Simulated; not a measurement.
{"formula": "YIrAl2", "space_group": "Cmcm", "property": "orbital make-up of the electronic states", "method": {"name": "r²SCAN, with Löwdin's projections of the states", "program": "our DFT code", "known_error": "In our tests on 61 crystals, our DFT code and VASP agreed within 0.05 eV on a centre and 1 point on a share nine times in ten, but another choice of orbitals often changes a share by 10 to 60% of itself, and typically moves a centre by 0.1 eV, or by 0.3 for an early metal's d and 0.7 for a metal's p."}, "notes": ["Our DFT code projects the states on free atoms' orbitals, made orthogonal by Löwdin's method, and our own script averages over energy, so counts and shares are approximate.", "A shell's centre is the mean energy of the middle 80% of its filled states, over all its element's atoms, and its marks are the means around their 10% and 90% points. Its count includes its share of the bonds, so a formally empty shell has one too.", "Energies are from the Fermi level, and states are counted down to −12 eV, or −17 for Y 4d and Al 3p. A shell may have gaps between its marks, so its centre is a mean and needn't be a level. Weight in a distant band can pull a mark far out, and the centre too.", "Densities of states are of both spins, and are converged to about 5%, except beside narrow peaks and in dips. Those at the Fermi level are averaged over about 0.1 eV, so beside a steep edge they take in its tail.", "The rest of the states lies in shells that aren't named, such as most elements' outer s, or in no orbital, as between the atoms. Most metals' empty p shells aren't projected on, so their neighbours' counts and shares take in part of that weight.", "The d shell of Y is wide enough to take in part of the neighbours' states, so its weight in the filled states and at the Fermi level can be too high.", "These states are calculated without spin–orbit coupling, which would split Ir 5d."], "structure": {"cell": {"a": 4.161, "b": 10.281, "c": 7.129}, "sites": [["Y", "4c", 0, 0.0642, 0.25], ["Ir", "4c", 0, 0.7852, 0.25], ["Al", "8f", 0, 0.3411, 0.0559]], "relaxed_in": "r²SCAN", "starting_structure": "a calculated one from the Open Quantum Materials Database"}, "values": {"filled_shells": {"Y 4d": {"electrons_per_atom": 2.0, "centre_eV": -2.53, "lower_mark_eV": -5.9, "upper_mark_eV": -0.3}, "Ir 5d": {"electrons_per_atom": 8.2, "centre_eV": -3.0, "lower_mark_eV": -4.7, "upper_mark_eV": -1.4}, "Al 3p": {"electrons_per_atom": 2.2, "centre_eV": -3.09, "lower_mark_eV": -6.7, "upper_mark_eV": -0.5}}, "states_at_the_fermi_level_per_eV_per_atom": 0.6, "mean_states_per_eV_per_atom_in_ranges_from_the_fermi_level": {"−1.5 to 0 eV": 0.57, "−0.3 to 0 eV": 0.55, "0 to 0.3 eV": 0.57, "0 to 1.5 eV": 0.34}, "shares_at_the_fermi_level_percent": {"Al 3p": 39, "Y 4d": 34, "Ir 5d": 16, "the rest": 11}, "states_at_the_fermi_level_per_eV_per_atom_of_its_element": {"Y 4d": 0.81, "Ir 5d": 0.39, "Al 3p": 0.46}}, "ground_state": {"method": "r²SCAN", "program": "our DFT code", "energy_above_hull_meV_per_atom": 38, "magnetic_order": "none"}, "notes_on_the_results": {"notes": ["Within 1.5 eV of the Fermi level the density of states, per eV and atom and averaged over about 0.1 eV, is highest (0.69) at −1.20 eV. Within 1.5 eV of the Fermi level it is lowest (0.23) at +1.05 eV."]}, "run_times": {"this_property": ["Our DFT code, r²SCAN single point with density of states (8 atoms, 405 k-points, 2,601-point k-mesh for the density of states): 16 s on 16 vCPUs (AMD EPYC)."]}}